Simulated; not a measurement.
{"formula": "MgP4", "space_group": "P2_1/c", "property": "infrared spectrum", "method": {"name": "r²SCAN, from the harmonic vibrations at Γ and the Born charges", "program": "dft", "known_error": "In our tests of r²SCAN on 200 measured infrared and Raman lines of 41 crystals, half of the frequencies were within 1.6% and nine in ten within 7%, soft ones worst, but no intensity was compared with a measurement."}, "notes": ["By symmetry, the optical modes are 6Ag + 6Bg, seen in Raman spectra alone; and 8Au + 7Bu, seen in infrared spectra alone.", "The lines are at their harmonic, transverse frequencies. Stability away from Γ wasn't calculated. Only some are described one by one, mostly the strongest. Intensities are areas, averaged over directions and for a mole of the formula as it's written. A relative one has the largest as 100, and is null where symmetry forbids the line. Brackets give the direction of the field that is absorbed. Only the main shares of the kinetic energy are given. A line with no motion named may still stretch bonds."], "caution": "Some of these results are doubtful; see the notes after them.", "values": {"infrared_active_lines": 15, "strongest_line_cm-1": 349, "its_intensity_km_per_mol": 181, "total_intensity_km_per_mol": 1014, "highest_polar_longitudinal_frequency_cm-1": 473, "lines": [{"frequency_cm-1": 127, "symmetry": "Au (∥ b)", "relative_intensity": 31, "raman_active": false, "kinetic_energy": "Mg 83%, P 17%"}, {"frequency_cm-1": 131, "symmetry": "Bu (⊥ b)", "relative_intensity": 43, "raman_active": false, "kinetic_energy": "Mg 82%, P 18%"}, {"frequency_cm-1": 238, "symmetry": "Bu (⊥ b)", "relative_intensity": 94, "raman_active": false, "kinetic_energy": "P 65%, Mg 35%"}, {"frequency_cm-1": 304, "symmetry": "Bu (⊥ b)", "relative_intensity": 94, "raman_active": false, "kinetic_energy": "Mg 64%, P 36%"}, {"frequency_cm-1": 324, "symmetry": "Au (∥ b)", "relative_intensity": 64, "raman_active": false, "kinetic_energy": "Mg 54%, P 46%"}, {"frequency_cm-1": 349, "symmetry": "Bu (⊥ b)", "relative_intensity": 100, "raman_active": false, "kinetic_energy": "P 54%, Mg 46%"}, {"frequency_cm-1": 452, "symmetry": "Bu (⊥ b)", "relative_intensity": 59, "raman_active": false, "kinetic_energy": "P 98%", "motion": "stretches P–P"}, {"frequency_cm-1": 466, "symmetry": "Bu (⊥ b)", "relative_intensity": 9, "raman_active": false, "kinetic_energy": "P 99%", "motion": "stretches P–P"}, {"frequency_cm-1": 469, "symmetry": "Au (∥ b)", "relative_intensity": 38, "raman_active": false, "kinetic_energy": "P 100%", "motion": "stretches P–P"}, {"frequency_cm-1": 490, "symmetry": "Bg", "relative_intensity": null, "raman_active": true, "kinetic_energy": "P 100%", "motion": "stretches P–P"}], "all_absorbing_lines_cm-1": [127, 131, 160, 170, 174, 201, 238, 304, 314, 324, 349, 406, 452, 466, 469], "their_relative_intensities": [31, 43, 7, 3, 8, 7, 94, 94, 0, 64, 100, 2, 59, 9, 38]}, "structure": {"cell": {"a": 5.175, "b": 5.104, "c": 7.56, "beta": 98.77}, "sites": [["Mg", "2a", 0, 0, 0], ["P", "4e", 0.2535, 0.2061, 0.7536], ["P", "4e", 0.3975, 0.6086, 0.0994]], "relaxed_in": "r²SCAN", "starting_structure": "a measured one from the Crystallography Open Database"}, "ground_state": {"method": "r²SCAN", "program": "dft", "energy_above_hull_meV_per_atom": 0, "magnetic_order": "none"}, "notes_on_the_results": {"notes": ["The second strongest line, at 238 cm⁻¹, is 94% as strong as the strongest, so a small error could make them change places.", "The Born charges, as means over directions and each element's atoms, are 2.24 for Mg and −0.56 for P.", "The remaining notes are on the crystal's structure and ground state.", "At its size, the gap in r²SCAN is typically 20 to 40% too narrow, by our tests, and can be under half the real one."]}, "run_times": {"this_property": ["r²SCAN DFPT Γ-point phonons, permittivity and Born charges with their ground state (10 atoms, 120 k-points, 480-point k-mesh for the field's response in a reduced basis): 2.2 min on 16 vCPUs (AMD EPYC)."]}}